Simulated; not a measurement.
{"step": "SiI4* → SiI3* + I*", "face": "C54-TiSi₂(131)", "about": "Part of a network of reactions for the thermal atomic layer deposition of TiSi2 on itself. The slab was cut from the crystal at rev-vdW-DF2's lattice (a = 4.805, b = 8.267, c = 8.541 Å), and is 7.5 Å thick, with its lowest 50% of atoms held and Si and Ti outermost. In rev-vdW-DF2 its surface energy is 10% above that of the lowest face that was tried, (111), at chemical potentials midway between those of the film's equilibria with its two neighbouring solids. In rev-vdW-DF2's tests of this slab with Cl, CO and an adatom, a finer k-mesh than the energies' moved an energy of adsorption by up to 0.01 eV (0.8%), a wider cell (where the site was the same) by 0.008 eV (0.5%), and more held layers by 0.01 eV (0.7%), where the percentages are of those energies' mean size. By rev-vdW-DF2's static energies this ending would take up more Si even at the film's Si-poor limit, so a lone fragment here binds to a face that would probably be partly covered. The film is taken to be this form of the crystal, though it may grow in another, or be amorphous.", "method": "Plane-wave PAW DFT in our DFT code. rev-vdW-DF2 made the structures and vibrations, from starts that learned potentials proposed, and r²SCAN+rVV10, optB88-vdW and RPBE are single points on those structures. optB88-vdW is close kin to rev-vdW-DF2, so their agreement shows little, and RPBE has no dispersion, so it binds large fragments too weakly. A star marks what is adsorbed. Each fragment is alone in its cell on a clean face, where a film that grows is crowded and rough. Energies are electronic, with no zero-point energy unless they say so. The slab is Ti24Si48, with its lowest 36 atoms held, in a cell of 1.11 nm² by 27.5 Å, with a dipole correction. Its k-mesh is 2×2 shifted for structures and 3×3 shifted for energies, which are extrapolated from a Gaussian smearing of 0.2 eV. Each energy had a search for lower electronic states. rev-vdW-DF2's also tested for a magnet, and the other methods have spin only where it found one. Wavenumbers are with the slab held still, so by the reduced mass the stretch of a bond to one of its atoms is too low, by up to about half where that atom is much the lighter. Reactants and products are each at their lowest found, and apart, from runs that aren't among those timed here. For a metal complex that any cycle doses, a whole silane, H2, O2, O3 and N2O, that is only among the forms in which it lands from the gas. Free molecules and solids were relaxed in rev-vdW-DF2 too, in cells and meshes of their own, and each method has one cutoff for them and the slab. Atoms count as bonded within 1.22 times the sum of their covalent radii plus 0.1 Å, and hollows of different stacking aren't told apart.", "search": "The learned potential PET-MAD began 18 scans and 40 guesses with the bonds half made, and refined the lowest, which it also tried at 24 other places. Another learned potential climbed from 32 copies of the lowest tops. DFT tried 2 of the lowest paths, and a lower one may exist. Moves between sites and conformers are taken to be faster than the step. One calculator jumped between all these structures, which is the likely cause of any warning on its trajectory's energy.", "known_errors": ["Against 15 barriers of small molecules on Ru, Rh, Ir and NiAl, derived from measurements (three are those of functionals that match molecular beams, one of them RPBE), the mean absolute error was 0.41 eV (46% of the mean size) in rev-vdW-DF2, 0.50 (55%) in r²SCAN+rVV10, 0.35 (39%) in optB88-vdW and 0.16 (18%) in RPBE. On average rev-vdW-DF2 put the 7 from the gas 0.56 eV (77%) too low, the 5 splittings on the surface 0.29 eV (31%) too low and the 3 recombinations 0.28 eV (22%) too high. In rev-vdW-DF2, 29 differences between them of over 0.2 eV (0.87 on average) were 58% off, and 86% had the right sign. So rev-vdW-DF2 missed our pass mark (0.2 eV and 25%, with differences under 50% off and 85% right in sign). RPBE met it. Trends between faces are barely tested. No measured case had a halogen, a precursor or a large ligand, or was on Mo or a silicide.", "A random 162 steps were searched again on PET-MAD alone, about three times as hard and from another seed. In rev-vdW-DF2 its top was over 0.1 eV lower (about 14% of a typical barrier) in 24, and that much higher in 11. Only 10 of the lower ones were converged saddles that lead to the products, and those were at most 0.5 eV lower.", "As a test of the program alone, VASP made r²SCAN+rVV10 single points on the same structures for 1099 steps of smaller fragments without spin. Its barriers differed from our DFT code's by a mean 0.004 eV (0.6% of their mean size), and by at most 0.03."], "outcome": "On the lowest proposed path DFT found no saddle, and its start relaxed straight to the products. The top is no stationary point: DFT relaxed it with its reacting coordinates held where PET-MAD's path was highest, and with springs on any other bond within the adsorbate that was about to part.", "top_above_the_free_molecule_eV": {"rev-vdW-DF2": -2.92, "r²SCAN+rVV10": -2.73, "optB88-vdW": -3.02, "RPBE": -1.23, "range": "1.79 eV, 72% of their mean size (0.29 eV without RPBE)", "signs": "agree"}, "rates": {"about": "By transition-state theory, at kT/h over the highest in free energy of the top and the two sides, with no tunnelling, diffusion or count of equivalent paths. Where two fragments meet, a constant is per site, and is to be multiplied by both coverages. The adsorbate's atoms vibrate harmonically on a rigid slab, with imaginary modes and those under 50 cm⁻¹ raised to that, which understates the entropy of what is loosely bound.", "°C": [200, 300, 400], "backward": {"rev-vdW-DF2_zero_point_change_to_the_top_eV": -0.01, "rev-vdW-DF2_prefactor_over_the_top_at_300_°C_per_s": "4.7e+12", "log10_rate_constant_per_s": {"rev-vdW-DF2": [-1.8, 0.7, 2.5], "r²SCAN+rVV10": [-3.4, -0.6, 1.4], "optB88-vdW": [-1.4, 1.1, 2.8], "RPBE": [-2.5, 0.2, 2.1], "range": [2.0, 1.7, 1.4], "range_without_RPBE": [2.0, 1.7, 1.4]}}}, "in_rev-vdW-DF2": {"apart": {"I*": "I to 1 Ti", "SiI3*": "I to 1 Ti (×2); Si to 1 Si and 2 Ti"}, "along_the_path": {"top": {"eV_against_the_top_on_the_structures_mesh": 0.0, "parting_Si2–I4_Å": 2.96, "bonded": "I to 1 Si and 1 Ti; I to 1 Ti (×2)"}, "after": {"eV_against_the_top_on_the_structures_mesh": -0.73, "parting_Si2–I4_Å": 5.46, "bonded": "Si to 1 Si and 1 Ti; I to 1 Si and 1 Ti; I to 2 Ti; I to 1 Ti"}}, "at_the_top": {"bonds_to_the_slab_Å": {"I3–Ti(s)": [2.93], "I3–Si(s)": [3.01], "I4–Ti(s)": [2.74], "I5–Ti(s)": [2.67]}, "own_bonds_Å": {"I1–Si2": 2.54, "Si2–I3": 2.82, "Si2–I4": 2.96, "Si2–I5": 3.06}, "bader_charge_e": -0.96, "bader_charges_e": {"I1": -0.39, "Si2": 0.67, "I3": -0.35, "I4": -0.45, "I5": -0.44}, "work_function_eV": {"clean": 4.38, "with_it": 5.05}, "d_band_centre_of_the_bonded_atoms_when_clean_eV": 1.04, "largest_move_of_a_slab_atom_Å": 0.29, "wavenumbers_cm-1": "11i 15 28 30 42 44 52 54 70 75 88 119 147 174 286", "structure_Å": "I1 0.00 0.00 5.24; Si2 -0.01 0.07 2.70; I3 1.74 -2.08 2.21; I4 1.98 2.26 2.69; I5 -2.54 -1.64 2.69; Ti(s) 2.23 -1.31 -0.57; Si(s) -0.02 -2.60 -0.17; Ti(s) 1.32 1.71 0.10; Ti(s) -2.42 -1.55 0.03"}}, "notes": ["SiI4* has no energy, as it relaxed to SiI3* + I*."], "doubts": ["Some of these results are doubtful; see the notes after them."], "notes_on_the_results": {"doubts": ["On PET-MAD the molecule broke as it landed in 106 of 112 tries, so it probably also has a faster way to split than this one."]}, "run_times": ["a search for a fragment's poses with the learned potential PET-MAD (77 atoms): 1,383 s on 16 vCPUs (Intel Xeon).", "a search for a step's saddles with the learned potential PET-MAD (77 atoms): 1,050 s on 16 vCPUs (AMD EPYC).", "rev-vdW-DF2 search for a saddle and its ends in our DFT code, with the learned potential PET-MAD choosing the steps, 2 runs (77 atoms): 1,246 to 1,743 s each on 16 vCPUs (AMD EPYC, Intel Xeon).", "rev-vdW-DF2 relaxation of a slab in our DFT code (72 atoms): 31 s on 16 vCPUs (AMD EPYC).", "rev-vdW-DF2 single point on a slab in our DFT code, with a search for lower electronic states, 3 runs (72 to 77 atoms): 82 to 1,055 s each on 16 vCPUs (Intel Xeon).", "r²SCAN+rVV10 single point on a slab in our DFT code, with a search for lower electronic states, 2 runs (72 to 77 atoms): 115 to 293 s each on 16 vCPUs (AMD EPYC, Intel Xeon).", "optB88-vdW single point on a slab in our DFT code, with a search for lower electronic states, 2 runs (72 to 77 atoms): 39 to 47 s each on 16 vCPUs (AMD EPYC).", "RPBE single point on a slab in our DFT code, with a search for lower electronic states, 2 runs (72 to 77 atoms): 40 to 101 s each on 16 vCPUs (AMD EPYC, Intel Xeon).", "searches for saddles and their ends with a learned potential, and not DFT (77 atoms): 20 s on one shared H100.", "rev-vdW-DF2 force constants of an adsorbate by finite differences in our DFT code (77 atoms): 524 s on 16 vCPUs (Intel Xeon)."]}